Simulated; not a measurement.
{"formula": "C10H6Cl4GaNSe2", "space_group": "P-1", "property": "band gap", "method": {"name": "HSE06, without phonons or spin–orbit coupling, but for the values that name the coupling", "program": "dft", "known_error": ""}, "notes": ["Coordinates of k are in the reciprocal axes of the conventional cell."], "values": {"band_gap_eV": 1.73, "gap_type": "indirect", "valence_top_at": "Γ", "conduction_bottom_at": "zone-boundary point k = (0.5, 0.5, −0.5)", "least_direct_gap_eV": 1.84, "least_direct_gap_at": "zone-boundary point k = (0, 0.5, −0.5)", "band_gap_with_spin_orbit_eV": 1.73}, "structure": {"cell": {"a": 7.485, "b": 9.76, "c": 10.176, "alpha": 100.22, "beta": 104.69, "gamma": 94.38}, "sites": [["N", "2i", 0.0676, 0.3714, 0.4894], ["H", "2i", 0.0676, 0.8969, 0.1907], ["H", "2i", 0.2052, 0.6827, 0.2299], ["H", "2i", 0.2668, 0.326, 0.7233], ["H", "2i", 0.3878, 0.6667, 0.465], ["H", "2i", 0.3953, 0.1047, 0.7549], ["H", "2i", 0.438, 0.8674, 0.6615], ["Ga", "2i", 0.3769, 0.2928, 0.091], ["C", "2i", 0.1037, 0.1359, 0.3874], ["C", "2i", 0.136, 0.2518, 0.503], ["C", "2i", 0.1495, 0.8919, 0.2938], ["C", "2i", 0.1767, 0.0083, 0.4043], ["C", "2i", 0.2251, 0.771, 0.3156], ["C", "2i", 0.2433, 0.2375, 0.6374], ["C", "2i", 0.2823, -0.001, 0.54], ["C", "2i", 0.3125, 0.1155, 0.6538], ["C", "2i", 0.3285, 0.7621, 0.4486], ["C", "2i", 0.3562, 0.874, 0.5589], ["Se", "2i", 0.0384, 0.8359, 0.7804], ["Se", "2i", 0.0691, 0.6122, 0.6741], ["Cl", "2i", 0.1239, 0.3562, 0.974], ["Cl", "2i", 0.3244, 0.0673, 0.0864], ["Cl", "2i", 0.3833, 0.677, 0.9907], ["Cl", "2i", 0.4412, 0.4148, 0.3039]], "relaxed_in": "r²SCAN+rVV10", "starting_structure": "a measured one from the Crystallography Open Database"}, "ground_state": {"method": "r²SCAN+rVV10", "program": "dft", "energy_above_hull_meV_per_atom": 221, "band_gap_eV": 1.24, "magnetic_order": "none"}, "notes_on_the_results": {"notes": ["Spin–orbit coupling doesn't change the gap in r²SCAN on this structure, and so is taken not to change HSE06's.", "The remaining notes are on the crystal's structure and ground state.", "Its volume ends 6% smaller than in the measured structure from which it began. The calculation leaves out thermal and zero-point expansion."]}, "run_times": {"this_property": ["HSE06 single point with band energies (48 atoms, 16 k-points, bands at 5 k-points): 2.1 min on 32 vCPUs (Intel Xeon).", "r²SCAN single point, 2 runs (48 atoms): 23 s (18 k-points) and 40 s (60 k-points) on 16 vCPUs (Intel Xeon).", "r²SCAN single point with band energies, 3 runs (48 atoms, 18 k-points): from 12 s (bands at 15 k-points) to 46 s (bands at 52 k-points) on 16 vCPUs, summing to 88 s.", "r²SCAN+SOC single point with band energies (48 atoms, 18 k-points, with a search for the band edges over many further k-points): 33 s on 16 vCPUs (AMD EPYC).", "Together these used 1.9 vCPU-hours.", "Of these, the runs added for a study of the band edges with spin–orbit coupling (methods run: r²SCAN, r²SCAN+SOC) used 49 vCPU-minutes.", "A calculation may also rest on runs that weren't added for it."]}}